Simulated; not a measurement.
{"title": "First ligand exchange, on hydroxylated monoclinic HfO₂(-111), with 2.3 terminal OH, 2.3 bridging OH and 2.3 H₂O per nm²: AlCl₃ monomer binds at O–H and loses Cl as HCl", "sort": "first ligand exchange", "process": "Steps of this sort occur in a precursor's half-cycle of atomic layer deposition. These molecules and this surface are one of many combinations that were calculated for comparison, and need not be a working process.", "equation": "O–H* + AlCl₃ → O–AlCl₂* + HCl", "notation": "A star marks what is bound to the surface. AlCl₃ arrives as a monomer. Such compounds can form dimers or chains, and the energies leave out what it takes to part those.", "surface": "hydroxylated monoclinic HfO₂(-111), with 2.3 terminal OH, 2.3 bridging OH and 2.3 H₂O per nm²", "molecules": ["AlCl₃, aluminium trichloride", "HCl, hydrogen chloride"], "series": [{"series": "on several surfaces: AlCl₃ monomer binds at X–H and loses Cl as HCl", "what_changes": "the surface", "here": "hydroxylated monoclinic HfO₂(-111), with 2.3 terminal OH, 2.3 bridging OH and 2.3 H₂O per nm²"}, {"series": "on hydroxylated monoclinic HfO₂(-111), with 2.3 terminal OH, 2.3 bridging OH and 2.3 H₂O per nm²: MCl₃ binds at O–H and loses Cl as HCl", "what_changes": "the central atom M", "here": "Al (monomer)"}, {"series": "on hydroxylated monoclinic HfO₂(-111), with 2.3 terminal OH, 2.3 bridging OH and 2.3 H₂O per nm²: AlL₃ binds at O–H and loses L as HL", "what_changes": "the ligand L", "here": "Cl (monomer)"}], "method": {"slab": "The slab was cut from the bulk crystal, with 3 trilayers, of which the lowest is held. Water was partly split on it, at places that were sought with the learned potential PET-MAD and ranked in r²SCAN+rVV10. Its back has the same ending, which is held too. The cell has r²SCAN+rVV10's own lattice constants. For this record DFT relaxed all but the 54 held atoms of the slab's 144 (Hf₃₆H₂₄O₈₄), in a periodic cell of 11.87 by 12.09 Å at 114° (1.31 nm²) that is 27.5 Å high. Any DFT that went into making the slab beforehand, as for its lattice constants, was done in our DFT code, another plane-wave PAW code.", "dft": "Plane-wave PAW DFT in VASP 6.6.1, with a cutoff of 500 eV, the Γ point alone, Gaussian smearing of 0.01 eV and a dipole correction. Each gas is one molecule in a box, at the same cutoff. The PAW datasets are VASP's Al, Cl_h, H_GW, Hf_sv_GW and O_GW_new, whose projectors are applied in real space on slabs. Structures were converged on r²SCAN+rVV10's own forces, to 0.03 eV/Å unless a doubt says otherwise, by our optimiser, in which a learned potential only chooses the next point. Each energy is then a single point from a fresh start, with its total moment held at a whole number. Where a closed shell on a slab had orbitals that polarise easily, or a narrow gap, a start with opposed moments was tried too, and a triplet if that won, if the gap was narrow or, in r²SCAN+rVV10, if one atom had filled and empty levels close together. A molecule with a small gap was tried at other total moments. Other methods began from r²SCAN+rVV10's moments, and on a slab kept an open shell's total. The lowest state is given, and that search can miss a lower one. The values in HSE06-D3(BJ), rev-vdW-DF2 and RPBE are such single points on r²SCAN+rVV10's structures, and not those methods' own minima or saddles. RPBE has no dispersion term, so can put a state that dispersion binds, as it does a large adsorbed molecule, far too high. Short launches in RPBE start each run, seed its spins, and print the charges of r²SCAN+rVV10's orbitals, which they then hold still. Their energies and forces, of which VASP can warn, aren't used.", "search": "Paths were searched with the potential PET-MAD (PET-MAD-S 1.6, learned from r²SCAN without spin), with D3(BJ) added. From 30 choices of reacting atoms it relaxed 277 poses with the bonds half made, tried to climb from 42 of them to saddles, and drove the bonds from 20 other starts, and found 18 paths, repeats included. The choices were of these sorts: at an OH₂ bonded to one Hf, with that group's own hydrogen; at an OH bonded to one Hf, with that group's own hydrogen; at an OH bonded to two Hf, with that group's own hydrogen; at an OH₂ bonded to one Hf, with the proton of a neighbour, an OH bonded to one Hf; at an OH bonded to two Hf, with the proton of a neighbour, an OH bonded to one Hf; at an OH₂ bonded to one Hf, with the proton of a neighbour, an OH bonded to two Hf; at an OH bonded to one Hf, with the proton of a neighbour, an OH₂ bonded to one Hf; at an OH bonded to one Hf, with the proton of a neighbour, an OH bonded to two Hf; and 5 more. A second learned potential made 171 further searches for saddles and relaxed 200 poses of the adsorbed gas. The path that is given began as the second potential's proposal. 8 of the lowest paths were then tried in DFT. The record gives one that runs downhill from the gas if there is one, and otherwise the lowest, preferring those without side reactions. Each saddle has a negative curvature in DFT, and was followed down on both sides. A lower path, or another reaction altogether, may exist. Any barrier between the gas and the path's start wasn't searched for in DFT.", "zero_point_terms": "They are harmonic, from the vibrations of 11 atoms at and around the reacting bonds, with all the others held. Each is for r²SCAN+rVV10's own states, and needn't suit a method whose value is between others. DFT's are from central differences of 0.03 Å, which soften the turning of an X–H, so that a free H₂'s or HF's reads up to about 200i cm⁻¹. "}, "known_errors": ["This sort of step missed our check against measurements. Against 4 measured apparent activation energies, of silanes with silica's OH and of water with Al–CH₃, with zero-point terms added, r²SCAN+rVV10 was off by 0.27 eV on average (31% of their mean size), and too low in 2. On the same structures the error was 0.26 eV (30%) in HSE06-D3(BJ), 0.28 eV (33%) in rev-vdW-DF2, 0.48 eV (56%) in RPBE. Of 5 differences over 0.3 eV between those cases, r²SCAN+rVV10 had the right sign in 3, and was off by 0.45 eV (55%) on average. One reference was measured in supercritical CO₂, and one is our slope through two measured rates. No barrier of a metal precursor, or on a nitride, was checked. As a rough test of energies, one molecule's ligand exchanges in r²SCAN+rVV10 released this share of a whole cycle's measured heat, which includes the film's condensation: 72% for Al₂O₃. These checks, and any counts of repeated searches, are from calculations in our DFT code, another code. On our DFT code's structures for 81 cases, VASP's barriers and energies differed from that code's by a mean 0.016 eV in r²SCAN+rVV10 (1.4% of their mean size), by 0.009 eV or less in HSE06-D3(BJ) and RPBE (under 1%), and by 0.031 eV in rev-vdW-DF2 (3%). In the 38 quickest of 64 cases that were repeated whole, r²SCAN+rVV10's values differed by a median 0.013 eV (1%). But three of those searches ended with another path or site, and had values up to fourfold, or 1.5 eV, apart.", "In 97 random steps of this kind, searched with one potential, a second search with twice the tries found a path more than 0.1 eV lower, or one with no barrier, in 16, where barriers averaged 0.9 eV. Three slower ones hadn't ended, and neither search can find a mechanism that wasn't among its routes.", "In our DFT code, a finer k-mesh moved barriers and reaction energies by under 0.01 eV on average (under 1%), and by 0.17 eV at most.", "Energies are electronic ones, extrapolated to no smearing, with no zero-point, thermal or entropy terms and no spin–orbit coupling. They hold for this slab and coverage, and the slab's size wasn't varied for this case."], "doubts": ["Some of these results are doubtful; see the notes after them."], "reacting_bonds": {"site_and_mechanism": "at an OH bonded to one Hf, with that group's own hydrogen, from a start that also touches an OH₂ bonded to one Hf", "bonds_to_form": ["H142–Cl146", "Al145–O130"], "bonds_to_break": ["O130–H142"], "pairs_that_the_search_drew_together": ["Al145–O134"], "bonds_free_to_break_or_stay": ["Al145–Cl146"]}, "outcome": "One saddle was found on the path. The path's largest rise is from the path's start to the products apart.", "values": [{"quantity": "barrier", "definition": "The energy of the saddle less that of the path's start.", "eV": {"r²SCAN+rVV10": 0.72, "HSE06-D3(BJ)": 0.81, "rev-vdW-DF2": 0.65, "RPBE": 0.48}, "agreement": "The slab's 3 methods with dispersion span 0.16 eV, or 22% of r²SCAN+rVV10's value.", "zero_point_term_to_add_eV": {"r²SCAN+rVV10": -0.15}}, {"quantity": "saddle's energy from the gas", "definition": "The energy of the saddle less that of the reactants apart. It's negative where the saddle lies below the gas's level.", "eV": {"r²SCAN+rVV10": -2.32, "HSE06-D3(BJ)": -2.38, "rev-vdW-DF2": -1.95, "RPBE": -0.48}, "agreement": "The slab's 3 methods with dispersion agree on the sign, and span 0.43 eV, or 19% of r²SCAN+rVV10's value. RPBE, without dispersion, has the same sign as r²SCAN+rVV10.", "zero_point_term_to_add_eV": {"r²SCAN+rVV10": -0.09}}, {"quantity": "reverse barrier", "definition": "The energy of the saddle less that of the path's end.", "eV": {"r²SCAN+rVV10": 0.46, "HSE06-D3(BJ)": 0.49, "rev-vdW-DF2": 0.46, "RPBE": 0.58}, "agreement": "The slab's 3 methods with dispersion span 0.03 eV, or 7% of r²SCAN+rVV10's value.", "zero_point_term_to_add_eV": {"r²SCAN+rVV10": -0.03}}, {"quantity": "largest rise", "definition": "Each method's own largest rise from one state to a later one, between the reactants and the products, among the states that it calculated. In r²SCAN+rVV10 it's from the path's start to the products apart.", "eV": {"r²SCAN+rVV10": 0.92, "HSE06-D3(BJ)": 0.99, "rev-vdW-DF2": 0.82, "RPBE": 0.48}, "agreement": "The slab's 3 methods with dispersion span 0.17 eV, or 18% of r²SCAN+rVV10's value.", "zero_point_term_to_add_eV": {"r²SCAN+rVV10": -0.16}}, {"quantity": "adsorption energy", "definition": "The energy of the path's start less that of the reactants apart. It's negative where the gas binds. The value includes a change of the surface's own, in which Hf103–O130 and O134–H138 parted. Places near the reacting sites were searched, and DFT also began from the lowest pose of a separate search over the whole face.", "eV": {"r²SCAN+rVV10": -3.04, "HSE06-D3(BJ)": -3.19, "rev-vdW-DF2": -2.6, "RPBE": -0.96}, "agreement": "The slab's 3 methods with dispersion agree on the sign, and span 0.59 eV, or 19% of r²SCAN+rVV10's value. RPBE, without dispersion, has the same sign as r²SCAN+rVV10.", "zero_point_term_to_add_eV": {"r²SCAN+rVV10": 0.06}}, {"quantity": "reaction energy", "definition": "The energy of the products apart less that of the reactants apart. It's negative where the step releases energy. The surface after was relaxed from this path's end, and may not be in its lowest form.", "eV": {"r²SCAN+rVV10": -2.11, "HSE06-D3(BJ)": -2.2, "rev-vdW-DF2": -1.78, "RPBE": -0.87}, "agreement": "The slab's 3 methods with dispersion agree on the sign, and span 0.42 eV, or 20% of r²SCAN+rVV10's value. RPBE, without dispersion, has the same sign as r²SCAN+rVV10.", "zero_point_term_to_add_eV": {"r²SCAN+rVV10": -0.1}}, {"quantity": "reaction energy before anything leaves", "definition": "The energy of the path's end less that of the reactants apart.", "eV": {"r²SCAN+rVV10": -2.78, "HSE06-D3(BJ)": -2.87, "rev-vdW-DF2": -2.41, "RPBE": -1.06}, "agreement": "The slab's 3 methods with dispersion agree on the sign, and span 0.46 eV, or 17% of r²SCAN+rVV10's value. RPBE, without dispersion, has the same sign as r²SCAN+rVV10.", "zero_point_term_to_add_eV": {"r²SCAN+rVV10": -0.06}}, {"quantity": "desorption energy of what leaves", "definition": "The energy of the products apart less that of the path's end. It includes the surface's relaxation afterwards, and no barrier to it was searched for.", "eV": {"r²SCAN+rVV10": 0.67, "HSE06-D3(BJ)": 0.67, "rev-vdW-DF2": 0.63, "RPBE": 0.19}, "agreement": "The slab's 3 methods with dispersion agree on the sign, and span 0.04 eV, or 6% of r²SCAN+rVV10's value. RPBE, without dispersion, has the same sign as r²SCAN+rVV10.", "zero_point_term_to_add_eV": {"r²SCAN+rVV10": -0.04}}], "rate_constants": {"about": "log₁₀ of rates in s⁻¹ over one saddle at one site, by harmonic transition-state theory. Each takes its method's energies, and r²SCAN+rVV10's quantum vibrations of the atoms that the zero-point terms cover, with those under 50 cm⁻¹ raised to that. The spread is that of the methods with dispersion. It isn't the whole error, since tunnelling, other paths, anharmonic motion and the other atoms' entropy are left out. None is given where a barrier is too low for the theory, or from a molecule that the method binds by under 3kT. They haven't been checked against measurements, and aren't rates of growth or etching.", "tables": [{"of": "From the path's start over the saddle. The molecule can desorb instead, so this doesn't rank gases by how readily they react. The products lie above this saddle, so the whole step can be far slower.", "rates": [{"celsius": 100, "log10_per_second": {"r²SCAN+rVV10": 4.9, "HSE06-D3(BJ)": 3.7, "rev-vdW-DF2": 5.8, "RPBE": 8.2}, "spread_in_decades": 2.1}, {"celsius": 200, "log10_per_second": {"r²SCAN+rVV10": 6.6, "HSE06-D3(BJ)": 5.6, "rev-vdW-DF2": 7.3, "RPBE": 9.1}, "spread_in_decades": 1.7}, {"celsius": 300, "log10_per_second": {"r²SCAN+rVV10": 7.7, "HSE06-D3(BJ)": 6.9, "rev-vdW-DF2": 8.2, "RPBE": 9.8}, "spread_in_decades": 1.3}, {"celsius": 400, "log10_per_second": {"r²SCAN+rVV10": 8.4, "HSE06-D3(BJ)": 7.8, "rev-vdW-DF2": 8.9, "RPBE": 10.2}, "spread_in_decades": 1.1}]}, {"of": "Backwards from the path's end over the saddle. The molecule can desorb instead, so this doesn't rank gases by how readily they react.", "rates": [{"celsius": 100, "log10_per_second": {"r²SCAN+rVV10": 6.2, "HSE06-D3(BJ)": 5.9, "rev-vdW-DF2": 6.2, "RPBE": 4.7}, "spread_in_decades": 0.3}, {"celsius": 200, "log10_per_second": {"r²SCAN+rVV10": 7.5, "HSE06-D3(BJ)": 7.2, "rev-vdW-DF2": 7.4, "RPBE": 6.3}, "spread_in_decades": 0.3}, {"celsius": 300, "log10_per_second": {"r²SCAN+rVV10": 8.3, "HSE06-D3(BJ)": 8.1, "rev-vdW-DF2": 8.3, "RPBE": 7.3}, "spread_in_decades": 0.2}, {"celsius": 400, "log10_per_second": {"r²SCAN+rVV10": 8.8, "HSE06-D3(BJ)": 8.7, "rev-vdW-DF2": 8.8, "RPBE": null}, "spread_in_decades": 0.1}]}]}, "notes": ["A separate search over sites and conformers found no product of this equation alone that lies more than 0.05 eV below this path's.", "HSE06-D3(BJ)'s exact exchange is on VASP's coarser grid (PRECFOCK = Fast). "], "states": {"about": "All of these are r²SCAN+rVV10's, unless a key names another method. An atom's number is its place in the cell, and a bonded neighbour is any atom within about 1.3 times the sum of the covalent radii, which at a saddle can be a mere contact. Energies count from the surface before the step, with any arriving gas far away. An imaginary wavenumber is from DFT's curvature along a direction that the optimiser's model gave, so its size is roughly a lower limit. Stiff vibrations are the harmonic ones above 1300 cm⁻¹, of the atoms around the reacting bonds alone. A slab's gap and edges are those of the whole thin slab at its k-points, surface states and underside included, so they aren't the material's own. Where a molecule has no bound empty level, its LUMO is a state of its box. The dipole is the whole cell's, and is positive where its positive end is on top. Bader's charges are from VASP's smooth valence density, in basins that critic2 found, and in tests lay up to 0.23 e from those of our DFT code (about 6% of Si's, and 10% of H's). ", "in_order": [{"state": "the surface before the step", "is": "a minimum", "lengths_Å": {"O130–H142": 0.96}, "stiff_vibrations_per_cm": [1657, 2883, 3713, 3801], "bonded_neighbours_Å": {"O130": "H142 0.96, Hf103 2.09", "O134": "H140 0.97, H138 1.01, Hf112 2.28", "H142": "O130 0.96"}, "bader_charges_e": {"O130": -1.3, "O134": -1.33, "H142": 0.61}, "gap_eV": {"r²SCAN+rVV10": 4.82, "HSE06-D3(BJ)": 5.85}, "band_edges_from_the_vacuum_eV": {"r²SCAN+rVV10": {"highest_filled": -6.56, "lowest_empty": -1.74}, "HSE06-D3(BJ)": {"highest_filled": -7.28, "lowest_empty": -1.43}}, "dipole_e_Å": 0.0}, {"state": "the arriving gas", "is": "a molecule of AlCl₃", "lengths_Å": {"Al145–Cl146": 2.06}, "bonded_neighbours_Å": {"Al145": "Cl148 2.06, Cl147 2.06, Cl146 2.06", "Cl146": "Al145 2.06"}, "bader_charges_e": {"Al145": 2.36, "Cl146": -0.79}, "homo_lumo_gap_eV": {"r²SCAN+rVV10": 6.52, "HSE06-D3(BJ)": 7.16}}, {"state": "the path's start", "is": "a minimum", "energy_eV": -3.04, "lengths_Å": {"H142–Cl146": 4.71, "Al145–O130": 5.14, "O130–H142": 0.97, "Al145–O134": 1.81, "Al145–Cl146": 2.19}, "stiff_vibrations_per_cm": [1583, 3466, 3716, 3759], "bonded_neighbours_Å": {"O130": "H142 0.97, H138 0.98, Hf116 2.25", "O134": "H140 0.97, Al145 1.81, Hf112 2.26", "H142": "O130 0.97", "Al145": "O109 1.79, O134 1.81, Cl146 2.19, Cl147 2.34, Cl148 2.42", "Cl146": "Al145 2.19"}, "bader_charges_e": {"O130": -1.3, "O134": -1.43, "H142": 0.67, "Al145": 2.44, "Cl146": -0.81, "sum over the atoms from the gas": 0.09}, "gap_eV": {"r²SCAN+rVV10": 4.81, "HSE06-D3(BJ)": 5.78}, "dipole_e_Å": -0.25, "other_bonds_since_the_reactants": "Hf103–Cl148, O109–Al145, Hf115–Cl147, Hf116–O130 and O130–H138 formed, and Hf103–O130, O109–Hf112 and O134–H138 parted"}, {"state": "the saddle", "is": "a saddle", "energy_eV": -2.32, "lengths_Å": {"H142–Cl146": 1.5, "Al145–O130": 1.92, "O130–H142": 1.29, "Al145–O134": 1.77, "Al145–Cl146": 3.34}, "angles_deg": {"O130–H142–Cl146": 167, "Al145–Cl146–H142": 41, "H142–O130–Al145": 96, "Cl146–Al145–O130": 56}, "imaginary_wavenumber_per_cm": 259, "stiff_vibrations_per_cm": [1326, 3706, 3842], "bonded_neighbours_Å": {"O130": "H138 0.97, Al145 1.92, Hf103 2.37", "O134": "H140 0.96, Al145 1.77, Hf112 2.14", "H142": "Cl146 1.50", "Al145": "O134 1.77, O130 1.92, O109 1.92, Cl148 2.19, Cl147 2.28", "Cl146": "H142 1.50"}, "bader_charges_e": {"O130": -1.38, "O134": -1.43, "H142": 0.5, "Al145": 2.47, "Cl146": -0.59}, "gap_eV": {"r²SCAN+rVV10": 4.69, "HSE06-D3(BJ)": 5.66}, "dipole_e_Å": -0.74, "other_bonds_since_the_reactants": "O109–Al145, Hf115–Cl147 and O130–H138 formed, and O134–H138 parted"}, {"state": "the path's end", "is": "a minimum", "energy_eV": -2.78, "lengths_Å": {"H142–Cl146": 1.35, "Al145–O130": 1.8, "O130–H142": 3.0, "Al145–O134": 1.78, "Al145–Cl146": 3.76}, "stiff_vibrations_per_cm": [2063, 3820, 3835], "bonded_neighbours_Å": {"O130": "H138 0.96, Al145 1.80, Hf103 2.15", "O134": "H140 0.96, Al145 1.78, Hf112 2.20", "H142": "Cl146 1.35", "Al145": "O134 1.78, O130 1.80, O109 1.91, Cl148 2.26, Cl147 2.30", "Cl146": "H142 1.35"}, "bader_charges_e": {"O130": -1.42, "O134": -1.44, "H142": 0.39, "Al145": 2.47, "Cl146": -0.45}, "gap_eV": {"r²SCAN+rVV10": 4.85, "HSE06-D3(BJ)": 5.89}, "dipole_e_Å": -0.44, "other_bonds_since_the_reactants": "O109–Al145, Hf115–Cl147 and O130–H138 formed, and O134–H138 parted"}, {"state": "the surface after the step", "is": "a minimum", "lengths_Å": {"Al145–O130": 1.81, "Al145–O134": 1.78}, "stiff_vibrations_per_cm": [3830, 3840], "bonded_neighbours_Å": {"O130": "H138 0.96, Al145 1.81, Hf103 2.14", "O134": "H140 0.96, Al145 1.78, Hf112 2.18", "Al145": "O134 1.78, O130 1.81, O109 1.94, Cl148 2.19, Cl147 2.35"}, "bader_charges_e": {"O130": -1.43, "O134": -1.43, "Al145": 2.47}, "gap_eV": {"r²SCAN+rVV10": 4.75, "HSE06-D3(BJ)": 5.7}, "band_edges_from_the_vacuum_eV": {"r²SCAN+rVV10": {"highest_filled": -7.15, "lowest_empty": -2.39}, "HSE06-D3(BJ)": {"highest_filled": -7.8, "lowest_empty": -2.09}}, "dipole_e_Å": -0.47, "other_bonds_since_the_reactants": "O109–Al145, Hf115–Cl147 and O130–H138 formed, and O134–H138 parted"}, {"state": "the leaving gas", "is": "a molecule of HCl", "lengths_Å": {"H142–Cl146": 1.28}, "stiff_vibrations_per_cm": [2977], "bonded_neighbours_Å": {"H142": "Cl146 1.28", "Cl146": "H142 1.28"}, "bader_charges_e": {"H142": 0.3, "Cl146": -0.3}, "homo_lumo_gap_eV": {"r²SCAN+rVV10": 7.79, "HSE06-D3(BJ)": 8.31}}]}, "structures": {"about": "Positions in Å of the reacting groups and the atoms that hold them, with the vacuum along +z. The slab is periodic in its plane, so two bonded atoms may be printed a cell apart. The minima and saddles are r²SCAN+rVV10's.", "the path's start": "Hf103 2.08 5.67 14.71; O109 0.30 5.01 15.62; Hf112 -1.15 7.06 14.96; Hf115 -1.30 3.43 15.21; Hf116 5.02 7.23 15.22; O130 4.94 7.21 17.46; O134 -0.85 6.86 17.19; H138 4.02 7.14 17.79; H140 -0.42 7.67 17.49; H142 5.40 6.40 17.72; Al145 0.15 5.36 17.36; Cl146 1.39 4.10 18.64; Cl147 -1.67 3.95 17.79; Cl148 2.04 6.86 17.28", "the saddle": "Hf103 2.05 5.68 14.77; O109 0.17 5.11 15.63; Hf112 -1.15 7.04 14.98; Hf115 -1.27 3.48 15.22; Hf116 5.03 7.23 15.09; O130 1.94 5.85 17.13; O134 -0.87 7.02 17.10; H138 2.33 6.51 17.73; H140 -0.74 7.81 17.62; H142 2.34 4.75 17.66; Al145 0.08 5.57 17.49; Cl146 2.48 3.41 18.32; Cl147 -1.38 3.86 17.87; Cl148 0.43 6.04 19.60", "the path's end": "Hf103 2.07 5.67 14.76; O109 0.11 5.14 15.50; Hf112 -1.14 7.01 14.99; Hf115 -1.29 3.49 15.20; Hf116 5.03 7.24 15.09; O130 1.95 5.69 16.91; O134 -0.73 6.98 17.15; H138 2.69 5.70 17.53; H140 -0.42 7.82 17.52; H142 1.70 3.84 19.26; Al145 0.22 5.49 17.37; Cl146 2.26 2.69 18.82; Cl147 -1.35 3.87 17.84; Cl148 0.79 5.55 19.56"}, "notes_on_the_results": {"doubts": ["By the path's start, O134–H138 parted too. The equation doesn't show that, and the energies include it."]}, "run_times": ["search for the step's paths with the learned potential PET-MAD and D3(BJ) (148 atoms): 8,311 s on 16 vCPUs (AMD EPYC).", "first guesses at the step's saddles with the learned potential PET-MAD and D3(BJ) (148 atoms): 543 s on 16 vCPUs (AMD EPYC).", "searches for saddles and their ends with a learned potential, and not DFT, 3 runs (148 atoms): 35 to 433 s each on one shared H100.", "turning groups about their bonds, with no energies: 3 s on 4 vCPUs (AMD EPYC).", "relaxations with a learned potential, and not DFT, 2 runs (146 to 148 atoms): 36 to 48 s each on one shared H100.", "checks of the proposed structures with the learned potential PET-MAD and D3(BJ), 2 runs (148 atoms): 32 to 378 s each on 8 vCPUs (AMD EPYC, Intel Xeon).", "r²SCAN+rVV10 relaxation in VASP, with the learned potential PET-MAD choosing the steps, 12 runs (144 to 148 atoms): 559 to 1,704 s each on 32 vCPUs (AMD EPYC, Intel Xeon).", "r²SCAN+rVV10 single point in VASP, after a rough start in RPBE, 15 runs (144 to 148 atoms): 331 to 853 s each on 32 vCPUs (AMD EPYC, Intel Xeon).", "r²SCAN+rVV10 relaxation of a molecule in VASP, with the learned potential PET-MAD choosing the steps, 2 runs (2 to 4 atoms): 78 to 168 s each on 8 vCPUs (AMD EPYC).", "r²SCAN+rVV10 single point of a molecule in VASP, after a rough start in RPBE, 2 runs (2 to 4 atoms): 89 to 102 s each on 8 vCPUs (AMD EPYC, Intel Xeon).", "r²SCAN+rVV10 search for saddles and their ends in VASP, with the learned potential PET-MAD choosing the steps (148 atoms): 20,890 s on 32 vCPUs (AMD EPYC).", "search for the lowest product with the learned potential PET-MAD and D3(BJ) (148 atoms): 1,009 s on 16 vCPUs (AMD EPYC).", "rev-vdW-DF2 single point of a molecule in VASP, after a rough start in RPBE, 2 runs (2 to 4 atoms): 28 to 40 s each on 8 vCPUs (AMD EPYC, Intel Xeon).", "RPBE single point of a molecule in VASP, after a rough start in RPBE, 2 runs (2 to 4 atoms): 13 to 21 s each on 8 vCPUs (AMD EPYC).", "HSE06-D3(BJ) single point of a molecule in VASP, after a rough start in RPBE, 2 runs (2 to 4 atoms): 22 to 35 s each on 8 vCPUs (AMD EPYC).", "rev-vdW-DF2 single point in VASP, after a rough start in RPBE, 5 runs (144 to 148 atoms): 435 to 1,135 s each on 16 vCPUs (AMD EPYC).", "RPBE single point in VASP, after a rough start in RPBE, 5 runs (144 to 148 atoms): 719 to 1,129 s each on 16 vCPUs (AMD EPYC, Intel Xeon).", "HSE06-D3(BJ) single point in VASP, after a rough start in RPBE, 5 runs (144 to 148 atoms): 1,800 to 2,593 s each on 32 vCPUs (AMD EPYC).", "r²SCAN+rVV10 force constants by finite differences in VASP, 5 runs (144 to 148 atoms): 8,031 to 13,335 s each on 32 vCPUs (AMD EPYC).", "r²SCAN+rVV10 force constants by finite differences in VASP, 2 runs (2 to 4 atoms): 317 to 658 s each on 8 vCPUs (AMD EPYC, Intel Xeon)."]}